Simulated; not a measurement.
{"material": "amorphous SiO₂/largely crystalline HfO₂ with an oxide layer of 75% Gd and 25% Th", "family": "dipole layers between amorphous silica and largely crystalline hafnia", "design": {"dopant": "Gd", "codopant": "Th", "share": 25}, "added_cations_1e14_per_cm2": {"Gd": 5.44, "Th": 1.81}, "method": "Learned potentials made this structure. NEP89 quenched the two films, and PET-MAD relaxed them, and then, with every mass set to 25 u, melted the middle of the stack at 5000 K, held it at 3200 K for 4.5 ps, cooled it to 1400 K in 9 ps and then to 100 K, and relaxed it. r²SCAN in VASP at 420 eV (PAW, Γ point, dipole correction) then relaxed it for up to 12 steps, towards 0.12 eV/Å. Atoms tagged 0 stayed where the potentials put them, and those tagged 2 moved as one body. A threshold shift is the vacuum step of a blank, which is the same stack with a layer of HfO₂, less this stack's. The learned potential is poor for open 4f shells, so it melted Y in place of Gd, and only the DFT relaxation tells the two apart. There Gd is trivalent, with its 4f electrons held in the core, so their levels are left out of the gap. Our DFT code has no PAW file of Eu, Gd or Yb with 4f in the core, so VASP calculated these cells. The undoped ones are our DFT code's.", "check_against_measurements": "This method missed its check: for six elements, differences between mean shifts were 0.32 V off, where 0.25 was allowed and predicting no change gives 0.44. That supports a large change's direction, and not its size. The other quantities are unchecked. Measured with Gd alone, in other stacks: about −0.35 V from a cap of unknown dose, though +0.11 V without the gate's silicon overlayer (Caraveo-Frescas et al., Applied Physics Letters, 2012). No measured shift was compared for Th.", "limits": "There is no silicon channel, gate metal or fixed charge, and the layer was put at the interface by hand. The potentials have no explicit long-range electrostatics. PET-MAD's energies favour large dipoles more than r²SCAN's do, so it probably exaggerates differences between layers. The slab's free faces can set its gap. The melt's height is fixed by an assumed volume for each oxide, which the added thickness mostly repeats.", "note": "This is one small glass. Its step scatters from glass to glass by 0.6 to 1.2 V, depending on the layer, so only the mean of many is a prediction. A state's shares are of its weight inside VASP's PAW spheres, and another division would give other shares.", "zero_of_the_shifts": "The blank only adds HfO₂ to HfO₂, which should shift nothing, yet its vacuum step lies 0.26 ± 0.05 V from that of the stack with no layer, for an unknown cause. So the zero of these shifts is unsure by about that much, and those from the blank were mostly more negative than the measured ones.", "threshold_shift_of_all_cells_V": {"mean": -0.355, "standard_error": 0.073, "cells": 128, "mean_from_the_stack_with_no_layer": -0.09}, "r2SCAN": {"vacuum_step_hafnia_less_silica_eV": -2.625, "slab_gap_eV": 2.92, "highest_filled_state_shares": {"O": 0.95, "Si": 0.0, "Hf": 0.0, "Th": 0.0, "Gd": 0.04}, "lowest_empty_state_shares": {"O": 0.14, "Si": 0.0, "Hf": 0.86, "Th": 0.0, "Gd": 0.0}, "threshold_shift_V": 1.359, "largest_force_left_eV_per_angstrom": 0.116, "dopants": {"Gd": {"effective_coordination_number": 5.61, "oxygen_bond_angstrom": 2.289, "share_of_its_oxygens_on_Si": 0.58, "share_of_its_oxygens_on_Hf": 0.42}, "Th": {"effective_coordination_number": 6.26, "oxygen_bond_angstrom": 2.359, "share_of_its_oxygens_on_Si": 0.43, "share_of_its_oxygens_on_Hf": 0.57}}, "Si_O_Si_bridges": 40, "oxygens_on_one_Si": 16, "O_O_bonds": 0}, "structure_from_the_learned_potentials": {"cell_angstrom": [10.5, 10.5, 29.0], "elements": "O O Si O O O O O O Si Si O Si Si Si O O O Si O O O Si O O O Si Si O O Si O O O Si O Si O O Si O O O O O Si O Si O Si Si O O Si Si Si O O O O O Si O O O O Si Si O O O O Hf O O Hf Hf O O Hf O O O Hf O O O O O O O O O Hf O O O Hf Hf O O Hf O Hf O O Hf O Hf O Hf O O O Hf O Hf Hf O O O O O Hf Hf O Hf Hf Hf Hf O O O O O O Hf O O O O Hf O O O O Th Gd Gd O Th Gd O Gd O O Gd O O O Gd O O O O", "tags": "011110111000001011111011111000010110111000100010011000110110111011010101211221211111222112112222112221111222212121111222221121121111112211222222111111111111111111111", "positions_angstrom": [[4.499, 5.243, 7.886], [1.969, 4.053, 12.441], [3.226, 4.984, 11.935], [0.585, 7.278, 13.829], [7.708, 3.158, 14.133], [5.368, 9.921, 7.716], [7.42, 9.694, 14.393], [8.243, 1.394, 10.6], [2.512, 7.452, 16.338], [0.792, 3.009, 8.537], [7.914, 2.068, 6.262], [8.447, 5.785, 8.396], [2.76, 0.124, 5.522], [0.438, 2.083, 5.752], [7.713, 5.41, 9.848], [2.792, 8.955, 5.109], [2.802, 6.477, 12.475], [7.69, 6.798, 10.681], [1.702, 7.673, 12.729], [8.315, 4.225, 10.755], [2.028, 2.246, 9.383], [0.823, 3.657, 5.367], [6.508, 7.905, 10.769], [5.938, 1.119, 9.707], [10.351, 3.932, 14.36], [4.568, 4.577, 12.683], [1.51, 3.8, 14.003], [3.788, 9.513, 7.91], [1.086, 4.467, 7.818], [6.609, 2.054, 5.257], [2.963, 7.455, 5.94], [5.234, 7.219, 9.925], [4.731, 3.863, 5.632], [9.462, 1.376, 14.547], [4.816, 5.659, 9.444], [4.02, 1.155, 5.104], [4.505, 1.869, 16.367], [2.743, 8.653, 13.489], [3.065, 0.989, 11.546], [8.201, 5.135, 6.939], [9.337, 1.757, 5.509], [6.716, 5.608, 6.37], [1.779, 2.251, 14.42], [8.079, 3.522, 6.967], [2.84, 0.066, 7.141], [6.01, 0.874, 8.132], [6.206, 4.858, 9.648], [5.057, 2.26, 5.79], [9.622, 5.495, 6.169], [9.058, 2.782, 10.761], [6.973, 0.397, 10.732], [3.342, 8.028, 7.417], [1.396, 0.926, 5.062], [5.08, 5.308, 6.357], [2.334, 0.772, 10.132], [6.24, 9.609, 13.279], [7.493, 1.018, 7.453], [0.792, 0.198, 10.422], [6.184, 8.202, 12.37], [1.676, 6.366, 5.956], [3.556, 5.137, 10.337], [9.247, 2.807, 13.787], [10.034, 3.0, 9.506], [4.261, 6.503, 5.559], [3.253, 10.052, 9.397], [2.129, 4.905, 15.01], [0.707, 5.04, 6.306], [0.283, 9.756, 11.647], [0.707, 1.94, 7.334], [5.425, 0.635, 16.925], [5.08, 1.998, 7.403], [6.391, 0.372, 12.249], [9.174, 4.776, 22.399], [3.93, 5.107, 18.277], [1.084, 8.299, 11.39], [3.923, 2.189, 23.505], [7.423, 2.19, 23.507], [7.549, 0.013, 18.167], [5.672, 6.138, 23.88], [2.077, 8.937, 17.612], [2.274, 7.483, 19.374], [7.571, 7.999, 18.157], [9.284, 7.607, 19.898], [9.29, 9.176, 18.316], [0.419, 8.912, 22.123], [9.175, 3.334, 23.929], [3.922, 8.911, 22.12], [4.875, 9.598, 14.111], [2.272, 2.208, 20.173], [3.927, 6.19, 21.921], [5.758, 5.141, 20.244], [9.069, 7.167, 15.473], [7.417, 8.91, 22.122], [9.167, 10.024, 22.406], [7.421, 6.192, 21.921], [9.168, 0.89, 23.879], [2.117, 4.998, 20.191], [0.427, 6.451, 19.581], [5.67, 10.028, 22.409], [7.427, 3.661, 22.113], [2.172, 3.331, 23.922], [0.554, 1.156, 19.874], [7.431, 5.296, 18.067], [5.744, 4.027, 18.453], [9.09, 5.083, 20.197], [0.423, 6.192, 21.92], [5.675, 4.778, 22.398], [5.671, 0.893, 23.886], [0.419, 7.435, 23.509], [4.464, 2.641, 19.214], [3.921, 7.436, 23.509], [9.378, 10.019, 16.377], [9.167, 8.58, 23.934], [5.495, 7.646, 19.513], [9.241, 3.678, 18.533], [0.28, 7.84, 17.818], [7.506, 6.549, 19.763], [0.421, 2.188, 23.503], [2.17, 6.136, 23.876], [3.925, 3.66, 22.111], [2.171, 0.889, 23.876], [0.419, 0.941, 21.92], [9.22, 10.266, 20.179], [7.619, 1.11, 19.872], [7.417, 7.435, 23.51], [0.127, 5.206, 18.011], [2.565, 3.533, 18.72], [2.17, 10.023, 22.404], [5.771, 9.29, 18.106], [3.906, 6.434, 19.826], [3.049, 2.174, 17.104], [7.219, 2.826, 18.995], [9.355, 2.289, 20.033], [2.117, 10.247, 20.371], [3.928, 0.941, 21.922], [2.17, 8.579, 23.932], [3.804, 0.782, 19.858], [8.981, 2.501, 16.947], [7.418, 0.941, 21.923], [0.423, 3.661, 22.109], [5.668, 8.582, 23.938], [2.174, 4.775, 22.398], [9.171, 6.138, 23.878], [5.673, 3.336, 23.924], [0.796, 10.258, 13.14], [0.588, 10.427, 18.27], [4.115, 7.394, 14.718], [7.232, 6.759, 16.304], [5.641, 3.774, 14.275], [6.99, 9.347, 10.186], [0.62, 1.381, 16.232], [7.687, 0.952, 15.961], [5.496, 3.217, 16.587], [2.952, 0.404, 13.551], [5.722, 5.836, 15.046], [5.74, 0.038, 20.163], [0.552, 6.279, 15.85], [0.692, 2.701, 18.321], [2.021, 10.166, 16.02], [9.241, 9.431, 11.975], [9.552, 9.063, 14.142], [3.784, 9.75, 18.452], [9.694, 2.685, 12.238], [5.466, 8.174, 16.518], [4.471, 1.865, 14.75]]}, "structure_after_r2SCAN": {"cell_angstrom": [10.5, 10.5, 29.0], "elements": "O O Si O O O O O O Si Si O Si Si Si O O O Si O O O Si O O O Si Si O O Si O O O Si O Si O O Si O O O O O Si O Si O Si Si O O Si Si Si O O O O O Si O O O O Si Si O O O O Hf O O Hf Hf O O Hf O O O Hf O O O O O O O O O Hf O O O Hf Hf O O Hf O Hf O O Hf O Hf O Hf O O O Hf O Hf Hf O O O O O Hf Hf O Hf Hf Hf Hf O O O O O O Hf O O O O Hf O O O O Th Gd Gd O Th Gd O Gd O O Gd O O O Gd O O O O", "tags": "011110111000001011111011111000010110111000100010011000110110111011010101211221211111222112112222112221111222212121111222221121121111112211222222111111111111111111111", "positions_angstrom": [[4.499, 5.243, 7.886], [2.159, 4.036, 12.38], [3.441, 4.909, 11.865], [1.111, 7.38, 13.816], [8.074, 2.982, 14.186], [5.368, 9.921, 7.716], [7.783, 9.715, 14.323], [8.3, 1.388, 10.63], [2.994, 7.44, 16.298], [0.792, 3.009, 8.537], [7.914, 2.068, 6.262], [8.447, 5.785, 8.396], [2.76, 0.124, 5.522], [0.438, 2.083, 5.752], [7.767, 5.389, 9.853], [2.792, 8.955, 5.109], [3.142, 6.409, 12.452], [7.758, 6.763, 10.717], [2.123, 7.695, 12.587], [8.34, 4.203, 10.8], [2.059, 2.308, 9.362], [0.823, 3.657, 5.367], [6.594, 7.884, 10.794], [5.98, 1.106, 9.715], [10.688, 3.852, 14.307], [4.803, 4.412, 12.519], [1.836, 3.761, 13.953], [3.788, 9.513, 7.91], [1.086, 4.467, 7.818], [6.609, 2.054, 5.257], [2.963, 7.455, 5.94], [5.309, 7.209, 9.967], [4.731, 3.863, 5.632], [9.915, 1.286, 14.45], [4.881, 5.66, 9.414], [4.02, 1.155, 5.104], [4.961, 1.857, 16.29], [3.288, 8.674, 13.151], [3.254, 1.141, 11.437], [8.201, 5.135, 6.939], [9.337, 1.757, 5.509], [6.716, 5.608, 6.37], [2.166, 2.224, 14.36], [8.079, 3.522, 6.967], [2.84, 0.066, 7.141], [6.01, 0.874, 8.132], [6.263, 4.853, 9.62], [5.057, 2.26, 5.79], [9.622, 5.495, 6.169], [9.115, 2.774, 10.75], [7.031, 0.397, 10.718], [3.342, 8.028, 7.417], [1.396, 0.926, 5.062], [5.08, 5.308, 6.357], [2.449, 0.852, 10.079], [6.527, 9.622, 13.31], [7.493, 1.018, 7.453], [0.946, 0.206, 10.368], [6.348, 8.2, 12.422], [1.676, 6.366, 5.956], [3.623, 5.108, 10.27], [9.608, 2.719, 13.731], [10.006, 3.0, 9.451], [4.261, 6.503, 5.559], [3.33, 10.084, 9.394], [2.502, 4.84, 14.951], [0.707, 5.04, 6.306], [0.567, 9.68, 11.555], [0.707, 1.94, 7.334], [5.876, 0.632, 16.871], [5.08, 1.998, 7.403], [6.502, 0.372, 12.262], [9.699, 4.794, 22.25], [4.442, 5.087, 18.162], [1.398, 8.242, 11.266], [4.447, 2.207, 23.356], [7.947, 2.208, 23.358], [8.02, -0.017, 18.064], [6.196, 6.156, 23.731], [2.562, 8.932, 17.535], [2.776, 7.47, 19.283], [8.058, 7.972, 18.045], [9.773, 7.589, 19.785], [9.76, 9.162, 18.206], [0.943, 8.93, 21.974], [9.7, 3.352, 23.78], [4.447, 8.93, 21.971], [5.224, 9.621, 14.239], [2.788, 2.199, 20.046], [4.451, 6.208, 21.772], [6.266, 5.134, 20.125], [9.512, 7.161, 15.389], [7.942, 8.928, 21.973], [9.692, 10.042, 22.257], [7.945, 6.21, 21.772], [9.693, 0.908, 23.73], [2.649, 4.996, 20.087], [0.931, 6.462, 19.481], [6.195, 10.046, 22.26], [7.952, 3.68, 21.964], [2.696, 3.349, 23.774], [1.065, 1.165, 19.748], [7.936, 5.263, 17.967], [6.248, 4.001, 18.353], [9.609, 5.075, 20.091], [0.948, 6.21, 21.771], [6.2, 4.796, 22.249], [6.196, 0.911, 23.737], [0.944, 7.453, 23.36], [4.972, 2.653, 19.121], [4.446, 7.454, 23.36], [9.837, 10.027, 16.319], [9.691, 8.598, 23.785], [5.997, 7.622, 19.4], [9.748, 3.667, 18.444], [0.771, 7.841, 17.744], [8.007, 6.541, 19.627], [0.946, 2.206, 23.354], [2.695, 6.154, 23.727], [4.45, 3.678, 21.962], [2.696, 0.907, 23.727], [0.943, 0.959, 21.771], [9.717, 10.258, 20.061], [8.118, 1.088, 19.736], [7.942, 7.454, 23.361], [0.652, 5.193, 17.948], [3.061, 3.531, 18.613], [2.695, 10.041, 22.255], [6.252, 9.254, 17.981], [4.412, 6.421, 19.687], [3.524, 2.138, 17.06], [7.714, 2.808, 18.897], [9.851, 2.261, 19.908], [2.638, 10.264, 20.238], [4.453, 0.959, 21.773], [2.695, 8.597, 23.783], [4.323, 0.788, 19.711], [9.474, 2.495, 16.875], [7.943, 0.96, 21.774], [0.948, 3.679, 21.96], [6.192, 8.601, 23.789], [2.699, 4.793, 22.249], [9.696, 6.156, 23.729], [6.198, 3.354, 23.775], [1.18, 10.175, 13.017], [1.072, 10.409, 18.183], [4.509, 7.431, 14.596], [7.647, 6.686, 16.158], [6.005, 3.751, 14.104], [7.074, 9.333, 10.224], [1.05, 1.332, 16.163], [8.076, 1.014, 15.864], [5.963, 3.201, 16.5], [3.335, 0.419, 13.412], [6.1, 5.829, 14.85], [6.242, 0.043, 20.054], [1.019, 6.312, 15.801], [1.19, 2.702, 18.229], [2.448, 10.116, 15.925], [9.548, 9.337, 11.936], [9.96, 9.073, 14.105], [4.283, 9.716, 18.347], [9.9, 2.676, 12.154], [5.92, 8.134, 16.431], [4.883, 1.849, 14.682]]}, "run_times": ["melt and quench of 2 cells with the learned potential PET-MAD, 64 runs (165 atoms): 2,091 to 6,829 s each on 4 vCPUs (AMD EPYC, Intel Xeon).", "r²SCAN relaxation in VASP, 128 runs (165 atoms): 1,042 to 4,880 s each on 16 vCPUs (AMD EPYC, Intel Xeon).", "HSE06 single point in VASP, 4 runs (165 atoms): 1,781 to 2,546 s each on 16 vCPUs (AMD EPYC)."]}